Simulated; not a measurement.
{"property": "core-level binding energies and their shifts (XPS)", "surface": "α-cristobalite SiO₂(101) with 2.4 OSiMe₃ and 2.4 OH per nm²", "species": "RuO4 (ruthenium tetroxide), after a reaction on the surface. It has become CH3O4Ru (with CH3 from the slab, bonded to the surface's Si). Within the slab 1 Si–C bond opened.", "structure_from": "r²SCAN+rVV10 in our DFT code relaxed it, after a search with a learned potential. That search was for the whole adsorbate and met this product on the way, so other products may lie lower, and the barrier to it wasn't calculated. In that functional it lies at -2.40 eV from the clean slab and the free adsorbate.", "series": ["Core levels of the products of the adsorption of compounds of Ru on α-cristobalite SiO₂(101) with 2.4 OSiMe₃ and 2.4 OH per nm², changing the ligands", "Core levels of the products of the adsorption of RuO4 on the metals, nitrides and oxides that meet in selective deposition, changing the surface", "Core levels of the products of the adsorption of RuO4 on α-cristobalite SiO₂(101), changing how the surface is ended"], "slab": "The slab was cut from the bulk crystal, with two sheets of tetrahedra. Its lowest layers are held at the bulk's places, and their cut bonds are capped with H. Its top was annealed with the learned potential PET-MAD-S 1.6, and r²SCAN+rVV10 then chose among several forms. SiMe₃ took the place of H in half of the silanols. Here its cell has 68 O, 36 Si, 48 H, 12 C and Ru in all, on 1.63 nm², which makes 0.61 of the added species per nm². The groups are crowded, and this is one of several ways to place them.", "definition": "A binding energy is the energy that takes one electron out of that atom's core shell, with the other electrons relaxed and the nuclei held, as in the main line of an X-ray photoelectron spectrum (XPS). It counts from the clean face's vacuum level, with the substrate's own lines held where they are on the clean face, as spectra are aligned in practice. A measured spectrum counts from the sample's Fermi level, and so lies several eV lower, so it's the distances between the lines here, the substrate's included, that compare with one. A shift is this line less the other, so that a positive one is a higher binding energy. Its initial-state part is the change in the depth of the shell's Kohn–Sham level without a hole, and its final-state part is the rest, which is negative where the hole is better screened. Satellites, multiplets and vibrations are left out.", "method": "Plane-wave PAW DFT in VASP 6.6.1, in r²SCAN, HSE06 and PBEsol, all on that one structure, with a cutoff of 450 eV, real-space projectors, Gaussian smearing of 0.05 eV, the Γ point, and the Coulomb kernel cut off across the vacuum. The PAW files are O, Si_GW, H, C and Ru. Each energy is the difference of two self-consistent total energies, with and without the hole (ΔSCF). The hole is spherical and has no spin, and the rest of the core is frozen. The runs have no spin. The electron leaves the slab. Our own classical correction turns the thin slab, with a hole in every cell, into a thick solid with one hole. It treats the hole as a charge in a layered dielectric (after Komsa and Pasquarello, Phys. Rev. Lett. 110, 095505, 2013), whose permittivity is the slab's own answer to a field in r²SCAN. With a hole the bands' fillings are held, with few or no empty bands, so VASP's warnings of too few bands and of their order are expected. The energy is minimised until a step gains under 3 meV, or for at most 16 steps (twice, if those still gain over 30), in PBEsol from the ground state's orbitals, and then in each other functional from the last one's. That aims at the state which grows out of the ground state, though where the hole pulls an empty level down, electrons can drift into it. Charges are Bader's, from critic2, and count the hole's own. They're only a rough guide to a shift, since a hole makes its atom's basin swell, and the border between two atoms of one element moves easily. So a species' gain of Bader electrons overstates what the hole draws from the slab, most of all where its atom is bonded to the surface. A bond here is a distance within about 0.4 Å of the sum of two covalent radii.", "scale": "The calculation gives only differences, so each functional is made to match one measured line of each element, which no shift depends on: Ru 3d5/2 at 280 eV from the Fermi level in ruthenium (as given by the X-Ray Data Booklet), with HSE06 made to match r²SCAN on RuCp2 gas instead; O 1s at 539.9 eV in H2O gas (as given by Ozaki et al., 2016); Si 2p3/2 at 107.1 eV in SiH4 gas (our estimate from the 107.3 eV that Ozaki et al., 2016 give for Si 2p, which we take for the doublet's centre); C 1s at 290.84 eV in CH4 gas (as given by Wang and Chong, 2025). ", "known_errors": "Our lab check was on OH, water and small molecules on oxides, half of them on TiO₂. r²SCAN missed 14 measured shifts between two lines of one element in one sample by 0.30 eV on average, or 11% of their mean size (HSE06 by 0.31 eV and PBEsol by 0.29 eV), and by 1.1 at most, and had the right sign in 14 of the 14 of 0.2 eV or more. It missed 4 distances between lines of unlike elements by 0.34 eV on average, or 0.16% (HSE06 by 0.26 eV and PBEsol by 0.53 eV), and by 0.5 at most. That met our own marks. It had no case like this one, with such a species on this sort of substrate, so these values' errors may be larger. A transition metal's own line in a compound is less sure: r²SCAN missed 6 measured shifts of Ti, Cr, Fe and Co between gases by 0.45 eV on average, or 18% (HSE06 by 0.30 eV). The scale of Ru is set in a metallic crystal, and carries over to other materials less well. On such scales r²SCAN's binding energies of gases were off from measurements by -0.1 to +0.1 eV for Sn, -1.2 to -0.3 eV for Ti, -1.1 to -0.3 eV for Cr, +0.3 to +0.4 eV for Fe and +0.2 to +0.9 eV for Co (at most 0.3%), and no other element was tested. A distance between such a line and another element's has that error too, and shifts between like compounds should be surer. On the molecules by which we chose the PAW files, r²SCAN's shifts differed on average from those of all-electron PySCF, whose whole core relaxes, by 0.34 eV for Ru (5%; 3 molecules; 0.07 eV in the final-state part alone), 0.03 eV for O (2%; 8 molecules; 0.05 eV in the final-state part alone), 0.18 eV for Si (7%; 6 molecules; 0.11 eV in the final-state part alone) and 0.05 eV for C (1%; 10 molecules; 0.03 eV in the final-state part alone). In tests on a few insulators and semiconductors, a line moved by 0.03 eV on average and 0.16 at most with the holes twice as far apart, at the same coverage (21 holes, in PBEsol); by 0.03 eV on average and 0.10 at most with a thicker slab (9 holes, in PBEsol); by 0.01 eV on average and 0.08 at most with a finer k-mesh (15 holes, in PBEsol); by 0.03 eV on average and 0.13 at most with a cutoff of 600 eV and exact projectors (9 holes, in r²SCAN). Between our thin slabs of one compound, the distance of the substrate's own lines from each other varies by up to about 0.4 eV (0.7 in SrTiO₃). No shift of a surface species from a free molecule was checked against measurements, and such a one also has the error of the face's vacuum level. The lines are for this coverage, and include the field of the species in the other cells. In three PBEsol tests outside metals, a quarter of the coverage moved a line by 0.14 to 0.37 eV, or 14 to 27% of the species' change to the vacuum level. A line also depends on its structure: bonds 0.02 Å shorter moved one molecule's Hf 4f by 0.22 eV.", "substrate": {"about": "Its own lines are of a hole on one atom near the clean slab's middle, which is only 7 Å under its outermost atoms, moved by their initial-state shifts to the mean of that element's atoms there.", "binding_energy_eV": {"Si 2p3/2": {"r²SCAN": 107.84, "HSE06": 107.87, "PBEsol": 107.58}, "O 1s": {"r²SCAN": 537.27, "HSE06": 537.23, "PBEsol": 537.22}}, "electronic_permittivity_in_the_slab's_middle_in_r²SCAN": 2.2, "change_of_the_vacuum_level_from_the_clean_face's_in_r²SCAN_eV": 0.03}, "lines": [{"line": "Ru 3d5/2", "atom": "Ru1", "which_is": "Ru in O4Ru, bonded to 4 O", "atoms_like_it_with_itself": 1, "bond_lengths_ang": {"O": [1.67, 1.7, 1.87, 1.87]}, "height_over_the_clean_face's_outermost_heavy_atom_ang": -0.8, "doubt": "Its energy was slow to settle, probably as electrons drifted into a level that the hole pulls down. So every functional's value may include some or all of that transfer, and a measured line may be split, or lie higher. The functionals differ by over 1 eV, which is far more than usual.", "binding_energy_eV": {"r²SCAN": 290.9, "HSE06": 291.64, "PBEsol": 290.3}, "shifts": [{"from": "free RuO4's Ru bonded to 4 O", "eV": {"r²SCAN": -4.75, "HSE06": -4.57, "PBEsol": -4.54}, "initial-state_part_in_r²SCAN_eV": -2.86, "final-state_part_in_r²SCAN_eV": -1.89}], "in_r²SCAN": {"bader_charge_without_and_with_the_hole_e": [1.91, 1.49], "species'_gain_of_bader_electrons_with_the_hole": 0.65, "correction_for_the_hole's_images_already_included_eV": 2.16}}, {"line": "O 1s", "atom": "O2", "which_is": "O in O4Ru, bonded to Ru, and to C of the surface", "atoms_like_it_with_itself": 1, "bond_lengths_ang": {"Ru": [1.87], "surface C": [1.42]}, "height_over_the_clean_face's_outermost_heavy_atom_ang": -1.4, "doubt": "Its energy was slow to settle, probably as electrons drifted into a level that the hole pulls down. So every functional's value may include some or all of that transfer, and a measured line may be split, or lie higher. ", "binding_energy_eV": {"r²SCAN": 537.41, "HSE06": 537.44, "PBEsol": 537.5}, "shifts": [{"from": "the substrate's own line", "eV": {"r²SCAN": 0.15, "HSE06": 0.21, "PBEsol": 0.28}, "initial-state_part_in_r²SCAN_eV": 1.49, "final-state_part_in_r²SCAN_eV": -1.34}, {"from": "free RuO4's O bonded to Ru", "eV": {"r²SCAN": -1.9, "HSE06": -1.94, "PBEsol": -1.91}, "initial-state_part_in_r²SCAN_eV": -1.1, "final-state_part_in_r²SCAN_eV": -0.8}], "in_r²SCAN": {"bader_charge_without_and_with_the_hole_e": [-0.86, -0.58], "species'_gain_of_bader_electrons_with_the_hole": 0.35, "correction_for_the_hole's_images_already_included_eV": 2.18}}, {"line": "O 1s", "atom": "O3", "which_is": "O in O4Ru, bonded to Ru, and to Si of the surface", "atoms_like_it_with_itself": 1, "bond_lengths_ang": {"Ru": [1.87], "surface Si": [1.66]}, "height_over_the_clean_face's_outermost_heavy_atom_ang": -1.1, "binding_energy_eV": {"r²SCAN": 536.44, "HSE06": 536.45, "PBEsol": 536.51}, "shifts": [{"from": "the substrate's own line", "eV": {"r²SCAN": -0.82, "HSE06": -0.78, "PBEsol": -0.71}, "initial-state_part_in_r²SCAN_eV": 0.34, "final-state_part_in_r²SCAN_eV": -1.16}, {"from": "free RuO4's O bonded to Ru", "eV": {"r²SCAN": -2.87, "HSE06": -2.93, "PBEsol": -2.91}, "initial-state_part_in_r²SCAN_eV": -2.25, "final-state_part_in_r²SCAN_eV": -0.62}], "in_r²SCAN": {"bader_charge_without_and_with_the_hole_e": [-1.18, -0.75], "species'_gain_of_bader_electrons_with_the_hole": 0.27, "correction_for_the_hole's_images_already_included_eV": 2.19}}, {"line": "O 1s", "atom": "O4", "which_is": "O in O4Ru, bonded to Ru", "atoms_like_it_with_itself": 2, "bond_lengths_ang": {"Ru": [1.7]}, "hydrogen_bonds": ["accepted from O, 1.91 Å from the H"], "height_over_the_clean_face's_outermost_heavy_atom_ang": -1.8, "doubt": "Its energy was slow to settle, probably as electrons drifted into a level that the hole pulls down. So every functional's value may include some or all of that transfer, and a measured line may be split, or lie higher. ", "binding_energy_eV": {"r²SCAN": 536.83, "HSE06": 536.99, "PBEsol": 536.91}, "shifts": [{"from": "the substrate's own line", "eV": {"r²SCAN": -0.44, "HSE06": -0.24, "PBEsol": -0.31}, "initial-state_part_in_r²SCAN_eV": 1.63, "final-state_part_in_r²SCAN_eV": -2.07}, {"from": "free RuO4's O bonded to Ru", "eV": {"r²SCAN": -2.49, "HSE06": -2.39, "PBEsol": -2.5}, "initial-state_part_in_r²SCAN_eV": -0.96, "final-state_part_in_r²SCAN_eV": -1.53}], "in_r²SCAN": {"bader_charge_without_and_with_the_hole_e": [-0.72, -0.51], "species'_gain_of_bader_electrons_with_the_hole": 0.47, "range_of_the_like_atoms'_initial-state_shifts_from_this_one_eV": [0.0, 0.16], "correction_for_the_hole's_images_already_included_eV": 2.17}}, {"line": "Si 2p3/2", "atom": "Si5", "which_is": "surface Si bonded to O and 2 C, and to O of the species", "atoms_like_it_with_itself": 1, "bond_lengths_ang": {"O": [1.65], "C": [1.85, 1.86], "species O": [1.66]}, "height_over_the_clean_face's_outermost_heavy_atom_ang": -1.4, "binding_energy_eV": {"r²SCAN": 106.47, "HSE06": 106.51, "PBEsol": 106.35}, "shifts": [{"from": "the substrate's own line", "eV": {"r²SCAN": -1.37, "HSE06": -1.36, "PBEsol": -1.23}, "initial-state_part_in_r²SCAN_eV": -1.02, "final-state_part_in_r²SCAN_eV": -0.35}], "in_r²SCAN": {"bader_charge_without_and_with_the_hole_e": [2.99, 2.56], "correction_for_the_hole's_images_already_included_eV": 2.17}}, {"line": "C 1s", "atom": "C6", "which_is": "surface C bonded to 3 H, and to O of the species", "atoms_like_it_with_itself": 1, "bond_lengths_ang": {"H": [1.09, 1.09, 1.1], "species O": [1.42]}, "height_over_the_clean_face's_outermost_heavy_atom_ang": -1.3, "binding_energy_eV": {"r²SCAN": 291.19, "HSE06": 291.23, "PBEsol": 291.09}, "in_r²SCAN": {"bader_charge_without_and_with_the_hole_e": [0.42, -0.63], "correction_for_the_hole's_images_already_included_eV": 2.18}}], "agreement_of_the_functionals": {"shifts_whose_sign_they_agree_on": 8, "shifts_whose_sign_they_disagree_on": 0, "their_mean_span": "0.13 eV, or 7% of the shifts' mean size"}, "clean_face's_top_atoms'_binding_energies_in_r²SCAN_eV": ["C bonded to 3 H and Si, 0.0 Å deep: 289.00", "Si bonded to O and 3 C, 1.4 Å deep: 105.70", "O bonded to H and Si, 3.3 Å deep: 537.76", "Si bonded to 4 O, 4.9 Å deep: 107.86", "O bonded to 2 Si, 2.7 Å deep: 536.72", "C bonded to 3 H and Si, 0.8 Å deep: 288.84", "C bonded to 3 H and Si, 1.9 Å deep: 288.60", "Si bonded to 4 O, 4.3 Å deep: 107.73"], "structure": {"about": "In Å, with z along the outward normal. The atoms with lines are numbered, and the rest of the species and the slab's nearest atoms follow.", "cell_ang": [[12.857, 0.0, 0.0], [-2.052, 12.692, 0.0], [0.0, 0.0, 23.0]], "atoms": ["Ru1 0.00 0.00 0.00", "O2 0.91 -1.50 -0.63", "O3 -1.46 -1.12 -0.33", "O4 0.06 1.30 -1.09", "Si5 -3.07 -0.88 -0.64", "C6 2.33 -1.52 -0.53", "O 0.28 0.11 1.65", "H 2.64 -2.48 -0.96", "H 2.78 -0.71 -1.11", "H 2.63 -1.47 0.52", "O -3.35 -1.72 -2.03", "C -4.07 -1.68 0.70", "C -3.40 0.92 -0.92", "H 1.50 1.34 -2.35", "H -0.79 3.27 -1.95", "H -3.70 -2.69 0.88", "H -5.11 -1.75 0.40", "H -2.69 1.34 -1.64", "H -4.40 1.07 -1.34", "H -4.01 -1.13 1.64", "H -3.33 1.51 0.00", "H -1.62 -3.49 0.50", "H -2.04 -3.64 -1.20", "O 2.24 0.82 -2.67", "H 1.20 -3.89 0.76", "H 3.26 1.21 -0.23", "Si -3.08 -1.30 -3.56", "C -1.81 -4.21 -0.30", "O -1.35 3.82 -2.51", "O -0.65 1.95 -4.19", "H -5.60 0.58 0.76"]}, "run_times": ["the ground state of a slab in VASP, in PBEsol and then r²SCAN and then HSE06, with its answer to a field (165 atoms): 2,292 s on 16 vCPUs (AMD EPYC).", "a core hole of a slab in VASP, in PBEsol and then r²SCAN and then HSE06, 6 runs (165 atoms): 987 to 1,712 s each on 16 vCPUs (AMD EPYC, Intel Xeon)."]}